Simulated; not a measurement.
{"formula": "Mg2Zr", "space_group": "I4/mmm", "property": "plasma frequency and Fermi velocity", "method": {"name": "r²SCAN", "program": "The DFT code and BoltzTraP2 26.3.1", "known_error": "In our tests on 28 metals, its plasma frequencies missed the measured ones by 13% in the median and were mostly too high, most of all in the magnets Fe and FeSn, at 1.7 and 2.6 times the measured."}, "notes": ["BoltzTraP2 interpolated the bands from 576 irreducible k-points. The sums over the Fermi surface are at 300 K, without spin–orbit coupling, averaged over magnetic domains. The plasma frequency is Drude's, unscreened. All electrons are taken to have one mean free path λ, which isn't calculated. Correlations that make electrons heavier are left out.", "These are the figures of the magnetic order that is given, and can change much with that order.", "The remaining notes are on the crystal's structure and ground state.", "r²SCAN can give a metal moments that are too large, or that the real one lacks, and can choose the wrong order."], "caution": "The crystal's structure or ground state is in some doubt; see the notes after the results.", "values": {"plasma_frequency_eV": 3.45, "rms_fermi_velocity_1e5_m_per_s": 5.44, "resistivity_times_mean_free_path_1e-16_ohm_m2": 24.4, "lowest_plasma_frequency_eV": 1.51, "highest_plasma_frequency_eV": 4.09, "resistivity_times_mean_free_path_along_best_axis_1e-16_ohm_m2": 17.6, "resistivity_times_mean_free_path_along_worst_axis_1e-16_ohm_m2": 106}, "structure": {"cell": {"a": 3.187, "c": 13.158}, "sites": [["Mg", "4e", 0, 0, 0.3319], ["Zr", "2a", 0, 0, 0]], "relaxed_in": "r²SCAN", "starting_structure": "a calculated one from the Alexandria database"}, "ground_state": {"method": "r²SCAN", "program": "dft", "energy_above_hull_meV_per_atom": 12, "magnetic_order": "antiferromagnetic"}, "notes_on_the_results": {"notes": ["The plasma frequency is 4.09 eV in the ab plane and 1.51 along c, with a root mean square of 3.45. On their own k-mesh, these sums have 0.34 states per eV and atom at the Fermi level.", "The resistivity times λ is 17.6 × 10⁻¹⁶ Ω m² in the ab plane and 106 along c, with a harmonic mean of 24.4.", "The remaining notes are on the crystal's structure and ground state.", "In its magnetic order, a distortion strains the crystal by up to 0.5% and shifts atoms by up to 0.03 Å, which is averaged out in the structure that is given."]}, "run_times": {"this_property": ["r²SCAN single point with band energies, 5 runs (12 atoms, 1,152 k-points, spin-polarised): from 52 s (bands at 88 k-points) to 99 s (bands at 221 k-points) on 16 vCPUs, summing to 6.2 min.", "BoltzTraP2, band interpolation and Boltzmann transport, 3 runs (12 atoms, 14 bands): from 4 s (88 irreducible k-points) to 6 s (221 irreducible k-points) on 4 vCPUs (AMD EPYC), summing to 15 s.", "Together these used 1.7 vCPU-hours."]}}